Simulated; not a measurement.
{"formula": "La3ZnAlS7", "space_group": "P6_3", "property": "point defect", "of": {"defect": "Si on Al's site"}, "method": {"name": "DD-RSH-CAM supercell at one k-point, with the atoms held where r²SCAN left them after a search in PBEsol, and corrected for its size", "program": "VASP 6.6.1, with our DFT code for the band gap and the permittivities, and pydefect 0.10.1 for the correction", "known_error": "Seventeen donors' levels were 0.19 eV from measured ones on average, but the six deeper than 0.1 eV were 0.4 off and the worst 1.7."}, "notes": ["Charges from +1 to −1 were calculated, in a supercell of 48 atoms whose images lie 10.3 Å apart. There, at one mean-value k-point, away from Γ, VASP relaxed eleven defect structures with PBEsol, and then, with r²SCAN, the best at each charge that the defect held. A relaxation stops, often at its first step in the second functional, once it is predicted to gain under 4 meV more in the first or 8 meV in the second, and that gain is counted. One that runs out of steps may have up to 50 meV left. The size correction (after Kumagai and Oba) uses a static permittivity of 14.9 to 16.4 by axis.", "VASP then ran DD-RSH-CAM on four of the defect's structures and on the perfect cell, with the atoms held. Those are the states that were stable in r²SCAN or might become so, and the hybrid hasn't tested any other charge. The valence-band top is the perfect cell's highest level, moved by r²SCAN's step from its k-point to the true top, and the gap of 3.7 eV is DD-RSH-CAM's by our DFT code. DD-RSH-CAM's share of exact exchange falls from 100% at short range to 16% at long range, which is the inverse of the crystal's electronic permittivity, and is half way between at 0.4 Å.", "Only the nearest neighbours are listed, so longer bonds may be left out.", "The remaining notes are on the crystal's structure and ground state.", "The gap in r²SCAN is typically 20 to 30% too narrow, by our tests."], "caution": "Some of these results are doubtful; see the notes after them.", "structure": {"cell": {"a": 10.277, "c": 6.118}, "sites": [["La", "6c", 0.1377, 0.3752, 0], ["Zn", "2a", 0, 0, 0.0635], ["Al", "2b", "1/3", "2/3", 0.4189], ["S", "2b", "1/3", "2/3", 0.7827], ["S", "6c", 0.0927, 0.2486, 0.5334], ["S", "6c", 0.1037, 0.5831, 0.2723]], "relaxed_in": "r²SCAN", "starting_structure": "a calculated one from the Materials Project"}, "values": {"host_band_gap_eV": 3.69, "stable_charges": [1, -1], "further_charges_may_be_stable": true, "transition_levels": [{"charges": "+1/-1", "above_valence_band_eV": 3.08, "below_conduction_band_eV": 0.61}]}, "ground_state": {"method": "r²SCAN", "program": "our DFT code", "energy_above_hull_meV_per_atom": 7, "magnetic_order": "none"}, "notes_on_the_results": {"notes": ["As the Fermi level rises through the gap, the defect's charge goes from +1 to −1. (+1/−1) lies 3.08 eV above the valence-band top and 0.61 eV below the conduction-band bottom. It takes more than one electron at once, but there the charge 0 lies 0.02 eV higher, so near that a negative U isn't shown.", "Counting from the valence-band top, the study from r²SCAN's energies, in HSE06's gap of 3.3 eV, has (+1/0) at 2.70 eV; (0/−1) at 2.81 eV. That puts (+1/0) 0.61 eV and (0/−1) 0.50 eV below HSE06's conduction-band bottom. That study's energy at a charge of 0 isn't plain r²SCAN's, whose self-interaction tends to spread a carrier. The trapped electron's energy is taken from its orbital, as calculated in the same structure without that carrier. Not all of that study's levels are settled.", "At a charge of +1, it has 4 S at 2.13 Å, where Al had 4 S at 2.23 to 2.25 Å. At a charge of −1, it has 4 S at 2.14 Å, where Al had 4 S at 2.23 to 2.25 Å.", "With self-interaction taken out, the study in r²SCAN traps an electron 0.61 eV from the conduction-band bottom, at a charge of 0. Methods can differ by half an eV or more on such a carrier, even on one structure.", "Much of the conduction-band bottom lies on La, whose 4f levels r²SCAN misplaces, so the defect's levels are less sure than usual.", "The remaining notes are on the crystal's structure and ground state.", "The crystal's relaxation moved far from the starting structure."]}, "run_times": {"this_property": ["Our DFT code, r²SCAN DFPT permittivity and Born charges with their ground state (24 atoms, 45 k-points, further k-points of its own for the field's response): 53 s on 16 vCPUs (AMD EPYC).", "Our DFT code, RPA@r²SCAN dielectric matrix at one q-point with its ground state (24 atoms, 2 k-points, 2,334 empty bands, 100 eV screening cutoff): 3.0 min on 16 vCPUs (AMD EPYC).", "Our DFT code, DD-RSH-CAM single point (24 atoms, 36 k-points): 3.4 min on 32 vCPUs (AMD EPYC).", "Our DFT code, DD-RSH-CAM's screened stand-in single point with band energies (24 atoms, 36 k-points, bands at 4 k-points): 4.0 min on 32 vCPUs (AMD EPYC).", "Our DFT code, r²SCAN single point (24 atoms, 36 k-points): 20 s on 4 vCPUs (AMD EPYC).", "Our DFT code, HSE06 single point with band energies (24 atoms, 36 k-points, bands at 4 k-points): 4.5 min on 32 vCPUs (AMD EPYC).", "Our DFT code, r²SCAN single point with band energies (24 atoms, 45 k-points, bands at 4 k-points): 27 s on 4 vCPUs (AMD EPYC).", "Our DFT code, r²SCAN DFPT Γ-point phonons, permittivity and Born charges with their ground state (24 atoms, 45 k-points, further k-points of its own for the field's response): 2.3 min on 16 vCPUs (AMD EPYC).", "pydefect, finite-size charge corrections, 17 runs: 2 to 4 s each on 4 vCPUs (AMD EPYC), summing to 50 s.", "Its runs, timed or not, include those on the perfect crystal, and the semilocal search for the defect's structures."]}}